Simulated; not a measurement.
{"series": "Core levels of the products of the adsorption of GaCl3 on Si(100)", "what_changes": "how the surface is ended", "about": "These values are gathered from the members' own records, and the series may have further members that aren't given here. A pair of members is compared in the methods that have both. The methods disagree on it if two put it in opposite orders, each by more than any stated margin, and it's otherwise too close to tell if one is within that margin. Signs are counted likewise. A percentage is null where the mean size is within the margin. Agreement between methods doesn't show that they're right.", "quantities": [{"quantity": "Ga 2p3/2 binding energy from the clean face's vacuum level, in eV", "methods_and_checks": ["Plane-wave PAW DFT in VASP 6.6.1, as the difference of total energies with and without a core hole, corrected on a surface for the hole's periodic images. Each functional takes the same structure, which r²SCAN+rVV10 in our DFT code relaxed, mostly from a learned potential's proposal. Each element's binding energies are tied to one measured line, so the functionals' agreement on their size shows little, and it's their changes between members that test them. The runs have a frozen core, and on our test molecules r²SCAN's 2p shifts of Al, Si, P and S were on average 6 to 7% larger than all-electron PySCF's, by up to 0.6 eV, and some metals' were off by as large a share or more. A small shift whose initial- and final-state parts nearly cancel can be off by a larger one. A member with unlike atoms of an element gives the sort that its note names. Unless the quantity names an element, that atom can be of another element from one member to the next, as the one that binds comes first. Outside metals each face has its own zero, its vacuum level, so a change of binding energy between faces includes that of their potentials, and spectra wouldn't show it as it stands. Members can differ in their site and coverage, and their own records have the known errors."], "members": [{"member": "bare Si(100), with buckled dimers (p(2×2))", "note": "2p3/2 of Ga, bonded to Si of the surface; its sort is unchecked against measurements", "r²SCAN": 1122.85, "HSE06": 1122.91, "PBEsol": 1122.73}, {"member": "Si(100)-(2×1), with one H on each dimer atom", "note": "2p3/2 of Ga in Cl3Ga, bonded to 3 Cl, and to Si of the surface; its sort is unchecked against measurements", "r²SCAN": 1122.47, "HSE06": 1122.52, "PBEsol": 1122.24}], "agreement": {"margin": 0.1, "all methods": {"on_each_member's_sign": {"agree": 2, "disagree": 0}, "on_each_pair's_order": {"agree": 1, "disagree": 0}}, "HSE06 against r²SCAN": {"on_each_member's_sign": {"agree": 2, "disagree": 0}, "on_each_pair's_order": {"agree": 1, "disagree": 0}, "mean_difference": 0.055, "mean_absolute_difference_as_percent_of_the_mean_size": 0.0, "mean_absolute_difference_in_changes_between_members_as_percent_of_their_mean_size": 2.6}, "PBEsol against r²SCAN": {"on_each_member's_sign": {"agree": 2, "disagree": 0}, "on_each_pair's_order": {"agree": 1, "disagree": 0}, "mean_difference": -0.175, "mean_absolute_difference_as_percent_of_the_mean_size": 0.0, "mean_absolute_difference_in_changes_between_members_as_percent_of_their_mean_size": 28.9}}}, {"quantity": "Cl 2p3/2 binding energy from the clean face's vacuum level, in eV", "methods_and_checks": ["Plane-wave PAW DFT in VASP 6.6.1, as the difference of total energies with and without a core hole, corrected on a surface for the hole's periodic images. Each functional takes the same structure, which r²SCAN+rVV10 in our DFT code relaxed, mostly from a learned potential's proposal. Each element's binding energies are tied to one measured line, so the functionals' agreement on their size shows little, and it's their changes between members that test them. The runs have a frozen core, and on our test molecules r²SCAN's 2p shifts of Al, Si, P and S were on average 6 to 7% larger than all-electron PySCF's, by up to 0.6 eV, and some metals' were off by as large a share or more. A small shift whose initial- and final-state parts nearly cancel can be off by a larger one. A member with unlike atoms of an element gives the sort that its note names. Unless the quantity names an element, that atom can be of another element from one member to the next, as the one that binds comes first. Outside metals each face has its own zero, its vacuum level, so a change of binding energy between faces includes that of their potentials, and spectra wouldn't show it as it stands. Members can differ in their site and coverage, and their own records have the known errors."], "members": [{"member": "bare Si(100), with buckled dimers (p(2×2))", "note": "2p3/2 of Cl, bonded to Si of the surface; its sort is unchecked against measurements", "r²SCAN": 204.11, "HSE06": 204.04, "PBEsol": 204.07}, {"member": "Si(100)-(2×1), with one H on each dimer atom", "note": "2p3/2 of Cl in Cl3Ga, bonded to Ga, and to Si of the surface; its sort is unchecked against measurements", "r²SCAN": 204.46, "HSE06": 204.44, "PBEsol": 204.38}], "agreement": {"margin": 0.1, "all methods": {"on_each_member's_sign": {"agree": 2, "disagree": 0}, "on_each_pair's_order": {"agree": 1, "disagree": 0}}, "HSE06 against r²SCAN": {"on_each_member's_sign": {"agree": 2, "disagree": 0}, "on_each_pair's_order": {"agree": 1, "disagree": 0}, "mean_difference": -0.045, "mean_absolute_difference_as_percent_of_the_mean_size": 0.0, "mean_absolute_difference_in_changes_between_members_as_percent_of_their_mean_size": 14.3}, "PBEsol against r²SCAN": {"on_each_member's_sign": {"agree": 2, "disagree": 0}, "on_each_pair's_order": {"agree": 1, "disagree": 0}, "mean_difference": -0.06, "mean_absolute_difference_as_percent_of_the_mean_size": 0.0, "mean_absolute_difference_in_changes_between_members_as_percent_of_their_mean_size": 11.4}}}, {"quantity": "shift from the substrate's own line, of a surface atom that the species has changed, in eV", "methods_and_checks": ["Plane-wave PAW DFT in VASP 6.6.1, as the difference of total energies with and without a core hole, corrected on a surface for the hole's periodic images. Each functional takes the same structure, which r²SCAN+rVV10 in our DFT code relaxed, mostly from a learned potential's proposal. Each element's binding energies are tied to one measured line, so the functionals' agreement on their size shows little, and it's their changes between members that test them. The runs have a frozen core, and on our test molecules r²SCAN's 2p shifts of Al, Si, P and S were on average 6 to 7% larger than all-electron PySCF's, by up to 0.6 eV, and some metals' were off by as large a share or more. A small shift whose initial- and final-state parts nearly cancel can be off by a larger one. A member with unlike atoms of an element gives the sort that its note names. Unless the quantity names an element, that atom can be of another element from one member to the next, as the one that binds comes first. Outside metals each face has its own zero, its vacuum level, so a change of binding energy between faces includes that of their potentials, and spectra wouldn't show it as it stands. Members can differ in their site and coverage, and their own records have the known errors."], "members": [{"member": "bare Si(100), with buckled dimers (p(2×2))", "note": "2p3/2 of surface Si bonded to 3 Si, and to Cl of the species; its sort is unchecked against measurements", "r²SCAN": 0.88, "HSE06": 0.91, "PBEsol": 0.8}, {"member": "Si(100)-(2×1), with one H on each dimer atom", "note": "2p3/2 of surface Si bonded to H and 2 Si, and to Cl of the species; its sort is unchecked against measurements", "r²SCAN": 1.35, "HSE06": 1.37, "PBEsol": 1.18}], "agreement": {"margin": 0.1, "all methods": {"on_each_member's_sign": {"agree": 2, "disagree": 0}, "on_each_pair's_order": {"agree": 1, "disagree": 0}}, "HSE06 against r²SCAN": {"on_each_member's_sign": {"agree": 2, "disagree": 0}, "on_each_pair's_order": {"agree": 1, "disagree": 0}, "mean_difference": 0.025, "mean_absolute_difference_as_percent_of_the_mean_size": 2.2, "mean_absolute_difference_in_changes_between_members_as_percent_of_their_mean_size": 2.1}, "PBEsol against r²SCAN": {"on_each_member's_sign": {"agree": 2, "disagree": 0}, "on_each_pair's_order": {"agree": 1, "disagree": 0}, "mean_difference": -0.125, "mean_absolute_difference_as_percent_of_the_mean_size": 11.2, "mean_absolute_difference_in_changes_between_members_as_percent_of_their_mean_size": 19.1}}}]}